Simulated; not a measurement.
{"formula": "HgCd3Cl8", "space_group": "R-3m", "property": "point defect", "of": {"defect": "interstitial Cd"}, "method": {"name": "HSE06 supercell at one k-point, with the atoms held where r²SCAN+rVV10 left them after a search in PBEsol, and corrected for its size", "program": "VASP 6.6.1, with our DFT code for the band gap and the permittivities, and pydefect 0.10.1 for the correction"}, "notes": ["Charges from +2 to 0 were calculated, in a supercell of 48 atoms whose images lie 10.6 Å apart. There, at one mean-value k-point, away from Γ, VASP relaxed six defect structures with PBEsol, and then, with r²SCAN+rVV10, the best at each charge that the defect held. A relaxation stops, often at its first step in the second functional, once it is predicted to gain under 4 meV more in the first or 8 meV in the second, and that gain is counted. One that runs out of steps may have up to 50 meV left. The size correction (after Kumagai and Oba) uses a static permittivity of 4.0 to 8.5 by axis.", "Each charge's spin was chosen at a k-point that splits degenerate levels, and in PBEsol unless another came close there, so a higher one may be the true one. Only its likeliest places were calculated, so a lower one may have been missed. Only the nearest neighbours are listed, so longer bonds may be left out.", "The remaining notes are on the crystal's structure and ground state.", "The gap of a halide in r²SCAN+rVV10 is typically 25 to 35% too narrow, by our tests."], "caution": "Some of these results are doubtful; see the notes after them.", "values": {"host_band_gap_eV": 3.78, "stable_charges": [2, 1, 0], "further_charges_may_be_stable": true, "transition_levels": [{"charges": "+2/+1", "above_valence_band_eV": 2.89, "below_conduction_band_eV": 0.89}, {"charges": "+1/0", "above_valence_band_eV": 3.29, "below_conduction_band_eV": 0.49}]}, "structure": {"cell": {"a": 7.7, "c": 17.432}, "sites": [["Hg", "3a", 0, 0, 0], ["Cd", "9e", 0.5, 0, 0], ["Cl", "6c", 0, 0, 0.2511], ["Cl", "18h", 0.1641, 0.8359, 0.5838]], "relaxed_in": "r²SCAN+rVV10", "starting_structure": "a calculated one from the Alexandria database"}, "ground_state": {"method": "r²SCAN+rVV10", "program": "our DFT code", "energy_above_hull_meV_per_atom": 8, "magnetic_order": "none"}, "notes_on_the_results": {"notes": ["VASP then ran HSE06 on four of the defect's structures and on the perfect cell, with the atoms held. Those are the states that were stable in r²SCAN or might become so, and the hybrid hasn't tested any other charge. The valence-band top is the perfect cell's highest level, moved by r²SCAN's step from its k-point to the true top, and the gap of 3.8 eV is HSE06's by our DFT code. These values leave out spin–orbit coupling, which narrows the ground state's gap by 0.04 eV.", "As the Fermi level rises through the gap, the defect's charge goes from +2 to +1, then 0. (+2/+1) lies 2.89 eV above the valence-band top and 0.89 eV below the conduction-band bottom. (+1/0) lies 3.29 eV above the valence-band top and 0.49 eV below the conduction-band bottom. No negative state was found to be stable in the gap.", "Counting from the valence-band top, the study from r²SCAN+rVV10's energies, in the same gap, has (+2/+1) at 2.32 eV; (+1/0) unsettled at 3.35 eV. That study's energy at a charge of +1 isn't plain r²SCAN's, whose self-interaction tends to spread a carrier. The trapped electron's energy is taken from its orbital, as calculated in the same structure without that carrier. Not all of that study's levels are settled.", "At a charge of +2, it has 6 Cl at 2.60 Å. At a charge of +1, with one unpaired electron and 53% of the atoms' spin on one Hg, it has 6 Cl at 2.51 to 2.61 Å. At a charge of 0, it has 6 Cl at 2.60 Å.", "With self-interaction taken out, the study in r²SCAN traps an electron 1.46 eV from the conduction-band bottom, at a charge of +1. Methods can differ by half an eV or more on such a carrier, even on one structure.", "No run was made at a negative charge, since the search stops where PBEsol shows no level of the defect's own for more electrons, so such a state isn't ruled out.", "HSE06 often makes so wide a gap too narrow, by a few tenths of an eV or, in the widest, by over 2 eV, so levels may lie further from one edge or both than is given, and one just inside the true gap may be missed."], "on_the_method": {"known_error": "This sort of defect wasn't checked systematically, but donors' levels deeper than 0.1 eV were 0.3 eV from measured ones on average, and anion vacancies' 0.5 eV."}}, "run_times": {"this_property": ["Our DFT code, r²SCAN single point, 2 runs (12 atoms): 9 s (50 k-points) and 17 s (5×5×5 k-mesh) on 4 vCPUs (Intel Xeon).", "Our DFT code, r²SCAN single point with band energies, 3 runs (12 atoms): from 5 s (50 k-points, bands at 4 k-points) to 10 s (50 k-points, bands at 49 k-points) on 4 vCPUs, summing to 23 s.", "Our DFT code, HSE06 single point with band energies (12 atoms, 50 k-points, bands at 1 k-point): 35 s on 16 vCPUs (AMD EPYC).", "Our DFT code, r²SCAN DFPT Γ-point phonons, permittivity and Born charges with their ground state (12 atoms, 4×4×4 k-mesh, further k-points of its own for the field's response): 29 s on 16 vCPUs (AMD EPYC).", "pydefect, finite-size charge corrections, 12 runs: 2 to 6 s each on 4 vCPUs (AMD EPYC), summing to 37 s.", "Its runs, timed or not, include those on the perfect crystal, and the semilocal search for the defect's structures."]}}